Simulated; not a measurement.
{"formula": "C15H11Br2CuN2O", "space_group": "P-1", "property": "Bader charges", "method": {"name": "r²SCAN+rVV10, with Bader's analysis of the density", "program": "our DFT code", "known_error": "In our tests on over 100 crystals, our DFT code's and VASP's mean charges of an element differed by 0.01 e in the median, and by about 0.3 e at most, in perchlorates, where our DFT code's match a calculation with all the electrons."}, "notes": ["Sites are numbered by element in the order of the structure's list, and are given only where an element's atoms differ by 0.05 e or more.", "A Bader charge is not an oxidation state: in a salt it's usually smaller, and in an alloy it also counts how the atoms share the space.", "Our own script averages the atoms' charges, and gives any maximum of the density on a bond between two like atoms of a non-metal or metalloid to those atoms.", "The remaining notes are on the crystal's structure and ground state.", "r²SCAN binds monovalent Cu in oxides too weakly against divalent Cu and the metal, by about 0.1 eV for each Cu atom in our test against measurement. So it makes Cu₂O unstable against CuO and Cu, though the real one is stable. r²SCAN binds monovalent Cu in halides too weakly against divalent Cu and the metal, by 0.3 to 0.5 eV for each Cu atom in our tests against measurement. So it makes the real CuCl, CuBr and CuI unstable, and halides with less Cu too stable.", "r²SCAN+rVV10 puts Cu's and Ag's filled d levels too high, so such a compound's gap is typically 0.6 to 1.1 eV too narrow, and can close."], "structure": {"cell": {"a": 8.435, "b": 9.25, "c": 10.127, "alpha": 91.08, "beta": 96.65, "gamma": 114.52}, "sites": [["N", "2i", 0.1566, 0.4271, 0.0096], ["N", "2i", 0.2992, 0.6597, 0.7436], ["H", "2i", 0.012, 0.3123, 0.1609], ["H", "2i", 0.0784, 0.7726, 1.0063], ["H", "2i", 0.104, 0.2017, 0.0772], ["H", "2i", 0.1796, 0.8301, 0.3888], ["H", "2i", 0.28, 0.0877, 0.5206], ["H", "2i", 0.3265, 0.8091, 0.1976], ["H", "2i", 0.3289, 0.4366, 0.2651], ["H", "2i", 0.353, 0.1385, 0.028], ["H", "2i", 0.3699, 0.3563, 0.6564], ["H", "2i", 0.4281, 0.9505, 0.8675], ["H", "2i", 0.4699, 0.6728, 0.5416], ["Cu", "2i", 0.1035, 0.5422, 0.6097], ["C", "2i", 0.0416, 0.2841, 0.0642], ["C", "2i", 0.1312, 0.468, 0.8829], ["C", "2i", 0.2867, 0.9346, 0.3614], ["C", "2i", 0.2919, 0.6131, 0.8639], ["C", "2i", 0.321, 0.5336, 0.0738], ["C", "2i", 0.3432, 0.0798, 0.4351], ["C", "2i", 0.348, 0.2379, 0.8381], ["C", "2i", 0.369, 0.9234, 0.2525], ["C", "2i", 0.3972, 0.5277, 0.2006], ["C", "2i", 0.4082, 0.6527, 0.9889], ["C", "2i", 0.4232, 0.2316, 0.9661], ["C", "2i", 0.4345, 0.3554, 0.7551], ["C", "2i", 0.4406, 0.7968, 0.7115], ["C", "2i", 0.4815, 0.2136, 0.4007], ["C", "2i", 0.4955, 0.9429, 0.7846], ["O", "2i", 0.0025, 0.4009, 0.7981], ["Br", "2i", 0.0985, 0.3414, 0.4559], ["Br", "2i", 0.1226, 0.0768, 0.7718]], "relaxed_in": "r²SCAN+rVV10", "starting_structure": "a measured one from the Crystallography Open Database"}, "values": {"mean_charges_e": {"N": -1.31, "H": 0.07, "Cu": 0.67, "C": 0.2, "O": -1.21, "Br": -0.31}, "charges_of_unlike_sites_e": {"H1": 0.07, "H2": 0.07, "H3": 0.05, "H4": 0.09, "H5": 0.07, "H6": 0.07, "H7": 0.1, "H8": 0.09, "H9": 0.1, "H10": 0.05, "H11": 0.06, "C1": 0.33, "C2": 1.49, "C3": -0.02, "C4": 0.65, "C5": 0.36, "C6": -0.02, "C7": -0.1, "C8": -0.03, "C9": 0.02, "C10": -0.01, "C11": 0.02, "C12": 0.01, "C13": 0.35, "C14": -0.03, "C15": -0.04, "Br1": -0.56, "Br2": -0.07}, "mean_basin_volumes_Å3": {"N": 11.7, "H": 6.5, "Cu": 14.6, "C": 10.0, "O": 16.4, "Br": 37.2}}, "ground_state": {"method": "r²SCAN+rVV10", "program": "our DFT code", "energy_above_hull_meV_per_atom": 272, "magnetic_order": "none"}, "run_times": {"this_property": ["Our DFT code, r²SCAN+rVV10 single point with Bader charges (64 atoms, 60 k-points): 49 s on 16 vCPUs (AMD EPYC)."]}}